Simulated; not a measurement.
{"formula": "MgAu8Ga2", "space_group": "P-1", "property": "electric field gradients and quadrupole couplings", "method": {"name": "r²SCAN", "program": "dft", "known_error": "These runs use's own PAW data, which differ from the ground state's."}, "notes": ["The gradients are for atoms at rest. Vzz is the tensor's principal value of largest size. A coupling is the size of eQVzz/h, for the isotope's tabulated quadrupole moment Q (Stone, IAEA, INDC(NDS)-0833, 2021). A site's number counts its element's sites in the structure's order.", "Spin–orbit coupling is left out, which can move the gradients at and beside Au. In our tests it moved some heavy elements' by next to nothing, and Bi's in Bi₂Se₃ by over half."], "caution": "Some of these results are doubtful; see the notes after them.", "values": {"sites": {"Mg": {"Vzz_1e21_V_per_m2": 2.18, "asymmetry": 0.24, "isotope": "25Mg", "quadrupole_coupling_size_MHz": 10.5, "highest_NQR_line_MHz": 3.12}, "Au1": {"Vzz_1e21_V_per_m2": -17.1, "asymmetry": 0.56, "Vzz_axis": "towards a neighbouring Au", "isotope": "197Au", "quadrupole_coupling_size_MHz": 226, "highest_NQR_line_MHz": 119}, "Au2": {"Vzz_1e21_V_per_m2": 10.2, "asymmetry": 0.6, "Vzz_axis": "at 70° to its shortest bond (to Ga)", "isotope": "197Au", "quadrupole_coupling_size_MHz": 135, "highest_NQR_line_MHz": 71.3}, "Au3": {"Vzz_1e21_V_per_m2": 6.49, "asymmetry": 0.53, "Vzz_axis": "at 41° to its shortest bond (to Ga)", "isotope": "197Au", "quadrupole_coupling_size_MHz": 85.8, "highest_NQR_line_MHz": 44.9}, "Au4": {"Vzz_1e21_V_per_m2": -13.0, "asymmetry": 0.44, "Vzz_axis": "at 51° to its shortest bond (to Ga)", "isotope": "197Au", "quadrupole_coupling_size_MHz": 172, "highest_NQR_line_MHz": 88.9}, "Ga": {"Vzz_1e21_V_per_m2": -2.46, "asymmetry": 0.73, "isotope": "69Ga", "quadrupole_coupling_size_MHz": 10.2, "highest_NQR_line_MHz": 5.53}}}, "structure": {"cell": {"a": 4.847, "b": 6.128, "c": 7.423, "alpha": 108.75, "beta": 105.43, "gamma": 99.1}, "sites": [["Mg", "1a", 0, 0, 0], ["Au", "2i", 0.1838, 0.9658, 0.3803], ["Au", "2i", 0.2114, 0.4461, 0.339], ["Au", "2i", 0.2939, 0.6514, 0.0453], ["Au", "2i", 0.3737, 0.8595, 0.761], ["Ga", "2i", 0.267, 0.3772, 0.684]], "relaxed_in": "r²SCAN", "starting_structure": "a calculated one from the Alexandria database"}, "ground_state": {"method": "r²SCAN", "program": "dft", "energy_above_hull_meV_per_atom": 19, "magnetic_order": "none"}, "notes_on_the_results": {"notes": ["By Löwdin's projections in the DFT code, Au1's d orbitals hold 9.71 electrons, and dxy + dx²−y² − (dxz + dyz)/2 − dz² is +0.03, with z along the axis of Vzz; Au2's d orbitals hold 9.70 electrons, and dxy + dx²−y² − (dxz + dyz)/2 − dz² is −0.04, with z along the axis of Vzz; Au4's d orbitals hold 9.77 electrons, and dxy + dx²−y² − (dxz + dyz)/2 − dz² is +0.04, with z along the axis of Vzz. These counts move charge from anions to cations, so they compare only between sites with like neighbours, and to about 0.03 electron. A positive imbalance makes Vzz more positive, but uneven p orbitals, which aren't counted, often outweigh it.", "The gradient at Au1, Au2, Au3 and Au4 is less sure than the known error says. Those of linear gold(I) were 11 to 38% too small, and those of square-planar gold(III) up to 1.9 mm/s off, most of all where the measured one is near zero.", "At Mg and Ga, a coarser mesh of k-points may change the gradient by up to a quarter, or by 0.04 × 10²¹ V/m² where it is small."]}, "run_times": {"this_property": ["r²SCAN single point with electric field gradients (11 atoms, 1,134 k-points): 2.0 min on 16 vCPUs (Intel Xeon).", "r²SCAN single point with electric field gradients on a coarser k-mesh as a check (11 atoms, 539 k-points): 67 s on 16 vCPUs (Intel Xeon).", "r²SCAN single point (11 atoms, 539 k-points): 46 s on 16 vCPUs (AMD EPYC).", "Together these used 63 vCPU-minutes."]}}